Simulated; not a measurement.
{"formula": "AgGa5Se4S4", "space_group": "P-42m", "property": "Raman spectrum", "method": {"name": "harmonic modes at Γ, from force constants, Born charges and Raman tensors by perturbation theory in r²SCAN, with Placzek's formula for a powder's areas at 532 nm and 300 K, off resonance", "program": "The DFT code, with our own scripts for the modes, their symmetries and their areas", "known_error": "In our tests on 40 insulators, half of 110 measured Raman lines were met within 1.4%, and nine in ten within 7%; the line of largest area was the one that is measured strongest in 8 of 10 crystals (whose spectra we took from memory), and no efficiency was set against a measured one."}, "notes": ["Strongest means of largest area. Widths aren't calculated, and a narrow line may stand taller.", "Only a few kinds of bond are examined in naming a mode's motion, so it may also stretch others.", "Stability away from Γ wasn't calculated.", "The remaining notes are on the crystal's structure and ground state.", "r²SCAN puts Cu's and Ag's filled d levels too high, so such a compound's gap is typically 0.6 to 1.1 eV too narrow, and can close."], "caution": "Some of these results are doubtful; see the notes after them.", "structure": {"cell": {"a": 5.365, "c": 11.431}, "sites": [["Ag", "1a", 0, 0, 0], ["Ga", "1b", 0.5, 0.5, 0.5], ["Ga", "4m", 0, 0.5, 0.2694], ["Se", "4n", 0.2672, 0.2672, 0.146], ["S", "4n", 0.243, 0.243, 0.606]], "relaxed_in": "r²SCAN", "starting_structure": "a calculated one, made by putting other elements into a structure from the Materials Project or the Crystallography Open Database and relaxing it with the learned potential PET-OMat"}, "values": {"lines_allowed_by_symmetry": 25, "strongest_line_cm-1": 237, "strongest_line_percent_of_area": 45, "strongest_line_efficiency_1e-9_per_cm_per_sr": 2500, "total_efficiency_1e-9_per_cm_per_sr": 5500, "lines": [{"frequency_cm-1": 41, "symmetry": "E", "area_percent_of_strongest": null, "kinetic_energy_and_motion": "Ag 47%, Se 33%, Ga 17%"}, {"frequency_cm-1": 63, "symmetry": "E", "area_percent_of_strongest": 2, "kinetic_energy_and_motion": "Ga 62%, Se 17%"}, {"frequency_cm-1": 71, "symmetry": "B2", "area_percent_of_strongest": 7, "kinetic_energy_and_motion": "Ag 58%, Se 36%"}, {"frequency_cm-1": 81, "symmetry": "A1", "area_percent_of_strongest": 35, "kinetic_energy_and_motion": "Se 55%, Ga 36%"}, {"frequency_cm-1": 93, "symmetry": "E", "area_percent_of_strongest": 4, "kinetic_energy_and_motion": "Se 54%, Ga 36%"}, {"frequency_cm-1": 96, "symmetry": "B1", "area_percent_of_strongest": "<1", "kinetic_energy_and_motion": "Ga 67%, Se 30%"}, {"frequency_cm-1": 109, "symmetry": "E", "area_percent_of_strongest": 1, "kinetic_energy_and_motion": "Ga 58%, Se 19%, S 19%"}, {"frequency_cm-1": 138, "symmetry": "E", "area_percent_of_strongest": 9, "kinetic_energy_and_motion": "Ga 62%, S 36%"}, {"frequency_cm-1": 148, "symmetry": "A1", "area_percent_of_strongest": 11, "kinetic_energy_and_motion": "Se 91%"}, {"frequency_cm-1": 149, "symmetry": "E", "area_percent_of_strongest": 14, "kinetic_energy_and_motion": "Se 62%, Ag 22%, Ga 15%"}, {"frequency_cm-1": 152, "symmetry": "B2", "area_percent_of_strongest": 3, "kinetic_energy_and_motion": "Ga 67%, S 17%, Se 16%"}, {"frequency_cm-1": 166, "symmetry": "B2", "area_percent_of_strongest": 1, "kinetic_energy_and_motion": "Se 58%, Ag 28%"}, {"frequency_cm-1": 227, "symmetry": "B2", "area_percent_of_strongest": 2, "kinetic_energy_and_motion": "S 54%, Se 41%"}, {"frequency_cm-1": 237, "symmetry": "A1", "area_percent_of_strongest": 100, "kinetic_energy_and_motion": "S 52%, Se 39%"}, {"frequency_cm-1": 246, "symmetry": "B1", "area_percent_of_strongest": 1, "kinetic_energy_and_motion": "Se 69%, Ga 27%; stretches Ga–Se"}, {"frequency_cm-1": 254, "symmetry": "E", "area_percent_of_strongest": 5, "kinetic_energy_and_motion": "Ga 43%, S 35%, Se 22%; stretches Ga–Se and Ga–S"}, {"frequency_cm-1": 259, "symmetry": "E", "area_percent_of_strongest": "<1", "kinetic_energy_and_motion": "Ga 62%, Se 27%; stretches Ga–Se"}, {"frequency_cm-1": 262, "symmetry": "E", "area_percent_of_strongest": 5, "kinetic_energy_and_motion": "Ga 40%, S 35%, Se 25%; stretches Ga–Se and Ga–S"}, {"frequency_cm-1": 284, "symmetry": "E", "area_percent_of_strongest": "<1", "kinetic_energy_and_motion": "S 61%, Ga 37%; stretches Ga–S"}, {"frequency_cm-1": 286, "symmetry": "A1", "area_percent_of_strongest": 4, "kinetic_energy_and_motion": "S 57%, Ga 29%"}, {"frequency_cm-1": 291, "symmetry": "B2", "area_percent_of_strongest": "<1", "kinetic_energy_and_motion": "Ga 63%, S 23%"}, {"frequency_cm-1": 317, "symmetry": "B1", "area_percent_of_strongest": 4, "kinetic_energy_and_motion": "S 93%; stretches Ga–S"}, {"frequency_cm-1": 336, "symmetry": "E", "area_percent_of_strongest": "<1", "kinetic_energy_and_motion": "S 71%, Ga 29%; stretches Ga–S"}, {"frequency_cm-1": 343, "symmetry": "B2", "area_percent_of_strongest": "<1", "kinetic_energy_and_motion": "S 79%, Ga 21%; stretches Ga–S"}, {"frequency_cm-1": 361, "symmetry": "A1", "area_percent_of_strongest": 12, "kinetic_energy_and_motion": "S 76%, Ga 22%; stretches Ga–S"}], "optical_modes_by_where_symmetry_allows_them": {"Raman": "5A1 + 3B1", "Raman and infrared": "6B2 + 11E", "neither Raman nor infrared": "3A2"}, "mean_electronic_permittivity": 6.28}, "ground_state": {"method": "r²SCAN", "program": "dft", "energy_above_hull_meV_per_atom": 13, "magnetic_order": "none"}, "notes_on_the_results": {"notes": ["Its lines under 50 cm⁻¹ aren't counted among the strongest, in the shares or in the efficiencies. They lie close to the laser's own line, and their areas go nearly as the inverse square of an unsure frequency. As calculated, and in percent of the strongest line above 50 cm⁻¹, the area is under 1 at 41 cm⁻¹.", "In the vibration at 237 cm⁻¹, with the largest move of an atom taken as 0.1 Å, the first-order changes of length include +0.01 to +0.03 Å for Ga–S (2.30 to 2.37 Å long, and changing most at 2.37), +0.05 Å for Ga–Se (2.37 Å long) and −0.05 Å for Ag–Se (2.63 Å long).", "For the three strongest lines above 50 cm⁻¹, the sites with at least 15% of the kinetic energy are: S (52%) and Se (39%) in the A1 line at 237 cm⁻¹; Se (55%) and Ga2 (36%) in the A1 line at 81 cm⁻¹; Se (62%), Ag (22%) and Ga2 (15%) in the E line at 149 cm⁻¹. An element's sites are numbered in the structure's order.", "With a least direct gap of only 1.24 eV in r²SCAN, the Raman strengths are rough, and in our test a gap of 1.2 eV gave ZnO the wrong strongest line. They grow fast as a gap narrows, so any error in the gap shows in them, and a laser of 2.33 eV that is near the real gap, or above it, gives other strengths, by resonance.", "Polar modes are given at their transverse frequencies, with only the Raman area that is scattered within about 15 cm⁻¹ of those. Their longitudinal and oblique waves scatter at other frequencies, up to 369 cm⁻¹, and are left out of the lines, the total and the shares."]}, "run_times": {"this_property": ["r²SCAN DFPT Γ-point phonons, permittivity and Born charges with their ground state (14 atoms, 64 k-points, further k-points of its own for the field's response): 54 s on 16 vCPUs (AMD EPYC).", "r²SCAN DFPT Raman tensors and χ⁽²⁾ with their ground state (14 atoms, 50 k-points, 256-point k-mesh for the density and further k-points of its own for the field's response): 10 min on 16 vCPUs (AMD EPYC).", "Together these used 3.0 vCPU-hours."]}}